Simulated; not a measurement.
{"formula": "La2Ag3Au2", "space_group": "C2/m", "property": "electric field gradients and quadrupole couplings", "method": {"name": "r²SCAN", "program": "dft", "known_error": "These runs use's own PAW data, which differ from the ground state's."}, "notes": ["The gradients are for atoms at rest. Vzz is the tensor's principal value of largest size. A coupling is the size of eQVzz/h, for the isotope's tabulated quadrupole moment Q (Stone, IAEA, INDC(NDS)-0833, 2021). A site's number counts its element's sites in the structure's order.", "Spin–orbit coupling is left out, which can move the gradients at and beside Au. In our tests it moved some heavy elements' by next to nothing, and Bi's in Bi₂Se₃ by over half."], "caution": "Some of these results are doubtful; see the notes after them.", "values": {"sites": {"La": {"Vzz_1e21_V_per_m2": 3.5, "asymmetry": 0.58, "isotope": "139La", "quadrupole_coupling_size_MHz": 17.4, "highest_NQR_line_MHz": 3.6}, "Ag1": {"Vzz_1e21_V_per_m2": 10.5, "asymmetry": 0.82}, "Ag2": {"Vzz_1e21_V_per_m2": -3.57, "asymmetry": 0.63}, "Au": {"Vzz_1e21_V_per_m2": 21.7, "asymmetry": 0.23, "Vzz_axis": "along a (towards a neighbouring La)", "isotope": "197Au", "quadrupole_coupling_size_MHz": 287, "highest_NQR_line_MHz": 145}}}, "structure": {"cell": {"a": 10.293, "b": 4.554, "c": 7.282, "beta": 107.07}, "sites": [["La", "4i", 0.368, 0, 0.2296], ["Ag", "2a", 0, 0, 0], ["Ag", "4i", 0.1149, 0, 0.4266], ["Au", "4i", 0.3333, 0, 0.787]], "relaxed_in": "r²SCAN", "starting_structure": "a calculated one from the Alexandria database"}, "ground_state": {"method": "r²SCAN", "program": "dft", "energy_above_hull_meV_per_atom": 7, "magnetic_order": "none"}, "notes_on_the_results": {"notes": ["By Löwdin's projections in the DFT code, Au's d orbitals hold 9.63 electrons, and dxy + dx²−y² − (dxz + dyz)/2 − dz² is +0.02, with z along the axis of Vzz. These counts move charge from anions to cations, so they compare only between sites with like neighbours, and to about 0.03 electron. A positive imbalance makes Vzz more positive, but uneven p orbitals, which aren't counted, often outweigh it.", "The gradient at Au is less sure than the known error says. Those of linear gold(I) were 11 to 38% too small, and those of square-planar gold(III) up to 1.9 mm/s off, most of all where the measured one is near zero.", "At La, Ag1 and Ag2, a coarser mesh of k-points may change the gradient by up to a quarter, or by 0.04 × 10²¹ V/m² where it is small.", "Where the asymmetry is near 1, Vzz's sign and axis say little."]}, "run_times": {"this_property": ["r²SCAN single point with electric field gradients (7 atoms, 2,700 k-points): 1.9 min on 16 vCPUs (Intel Xeon).", "r²SCAN single point with electric field gradients on a coarser k-mesh as a check (7 atoms, 1,280 k-points): 2.5 min on 4 vCPUs (Intel Xeon).", "r²SCAN single point (7 atoms, 576 k-points): 13 s on 16 vCPUs (AMD EPYC).", "Together these used 44 vCPU-minutes."]}}